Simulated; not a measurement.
{"formula": "FeSe2", "space_group": "Pnnm", "property": "the elastic constants, and the bulk, shear and Young's moduli", "method": {"name": "small strains, starting from the crystal as relaxed in AM05", "program": "VASP 6.6.1", "run_in": "AM05", "as_run": ["VASP strained the relaxed crystal, in AM05."], "in_general": "The cell is strained slightly along each independent direction, its atoms are relaxed, and the elastic constants are read from the stresses, in the ground state's own method and magnetic order. The moduli are Hill's means for a dense polycrystal at 0 K. They say how a perfect crystal gives at first, and nothing of when it yields or breaks. Our DFT code, VASP or ABINIT gives the forces and stresses, and our own scripts fit the constants to them. Outside our DFT code they also relax the atoms, and they correct VASP's stress for its cutoff."}, "notes": ["VASP strained the relaxed crystal, in AM05."], "values": {"bulk_modulus_in_GPa": 138, "shear_modulus_in_GPa": 104, "Young's_modulus_in_GPa": 249}, "structure": {"cell": {"a": 4.716, "b": 5.682, "c": 3.542}, "sites": [["Fe", "2a", 0, 0, 0], ["Se", "4g", 0.219, 0.3668, 0]], "relaxed_in": "AM05", "starting_structure": "a measured one from the Crystallography Open Database"}, "notes_on_the_results": {"notes": ["Elastic constants in GPa (atoms relaxed under strains of about 1%, x along a and y in the plane of a and b): C₁₁ = 242, C₁₂ = 53.2, C₁₃ = 100, C₂₂ = 332, C₂₃ = 49.6, C₃₃ = 262, C₄₄ = 76.5, C₅₅ = 117, C₆₆ = 131.", "A polycrystal, by Hill's mean: bulk modulus 138 GPa, shear modulus 104 GPa, Young's modulus 249 GPa, Poisson's ratio 0.20."]}, "run_times": {"this_calculation": ["The learned potential PET-OMat, finite-difference Hessian to precondition DFT's relaxation, 6 runs (6 atoms): 10 to 15 s each on 4 vCPUs, summing to 81 s.", "VASP, AM05 relaxation in a fixed cell for the elastic constants, 6 runs (6 atoms, 3,192 k-points): from 6.4 min (2 steps) to 13 min (3 steps) on 16 vCPUs, summing to 54 min.", "Together these used 15 vCPU-hours."]}}